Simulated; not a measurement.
{"formula": "SrS", "space_group": "Fm-3m", "property": "the optical frequencies, with the atoms that move in each", "method": {"name": "lattice dynamics at Γ, starting from the crystal as relaxed in HSE06+D3", "program": "our DFT code", "run_in": "HSE06+D3", "as_run": ["Our DFT code calculated the vibrations at Γ by perturbation theory in HSE06+D3, for the relaxed crystal."], "in_general": "The harmonic frequencies at the zone centre of the primitive cell are calculated in the ground state's own method and magnetic order, for a metal or an insulator. They leave out the longitudinal shift, anharmonicity and the rest of the zone, so they can't show that a crystal is stable. Against 15 or more crystals' measurements, r²SCAN's and HSE06's highest frequency was typically 2 or 3% off, more if soft. Our DFT code gives the force constants, or VASP the forces on displaced atoms, from which our own scripts take them. The scripts impose the crystal's symmetry and the acoustic sum rule, and find the modes."}, "notes": ["Our DFT code calculated the vibrations at Γ by perturbation theory in HSE06+D3, for the relaxed crystal."], "values": {"lowest_optical_vibration_at_Γ_in_cm⁻¹": 199, "highest_vibration_at_Γ_without_the_longitudinal_shift_in_cm⁻¹": 199}, "structure": {"cell": {"a": 5.941}, "sites": [["Sr", "4a", 0, 0, 0], ["S", "4b", 0.5, 0.5, 0.5]], "relaxed_in": "HSE06+D3", "starting_structure": "a measured one from the Crystallography Open Database"}, "notes_on_the_results": {"notes": ["Optical vibrations at Γ in cm⁻¹: 199 (×3). Its kinetic energy is 73% S and 27% Sr. In a polar crystal these are the transverse frequencies.", "Each element's frequency in cm⁻¹, if one of its atoms moved in every primitive cell, all in step, with the other atoms held, as a root mean square over sites and directions: Sr 103 and S 171. The root mean square of all the frequencies at Γ, with the three acoustic ones as zero, is 141 cm⁻¹."]}, "run_times": {"this_calculation": ["Our DFT code, HSE06+D3 DFPT Γ-point phonons with their ground state (2 atoms, 6×6×6 k-mesh): 12 s on 16 vCPUs (Intel Xeon)."]}}